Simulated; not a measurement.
{"step": "MoH2Cp2* → MoH2(Cp)* + (Cp)*", "covered_by": "CH3*, 8 in the cell, or 4.8 a nm²", "abbreviations": {"Cp": "cyclopentadienyl, C5H5"}, "face": "tetragonal MoSi₂(112)", "about": "Part of a network of reactions for the thermal atomic layer deposition of MoSi2 on itself. The slab was cut from the crystal at rev-vdW-DF2's lattice (a = 3.215, c = 7.867 Å), and is 8.3 Å thick, with its lowest 57% of atoms held and Si outermost. In rev-vdW-DF2 it had the lowest surface energy of 19 endings of 9 low-index faces that aren't polar, each in its smallest cell, at chemical potentials midway between those of the film's equilibria with its two neighbouring solids. In rev-vdW-DF2's tests of this slab with Cl, CO and an adatom, a finer k-mesh than the energies' moved an energy of adsorption by up to 0.02 eV (1.8%), a wider cell (where the site was the same) by 0.03 eV (2.3%), and more held layers by 0.09 eV (7.4%), where the percentages are of those energies' mean size. Its outer atoms shift off their symmetric places, in patterns that lie within 0.02 eV a cell of one another. The film is taken to be this form of the crystal, though it may grow in another, or be amorphous.", "method": "Plane-wave PAW DFT in our DFT code. rev-vdW-DF2 made the structures and vibrations, from starts that learned potentials proposed, and r²SCAN+rVV10, optB88-vdW and RPBE are single points on those structures. optB88-vdW is close kin to rev-vdW-DF2, so their agreement shows little. RPBE has no dispersion, so it binds large fragments too weakly, to the slab and to each other. A star marks what is adsorbed. Energies are electronic, with no zero-point energy unless they say so. PET-MAD ran with D3 dispersion. The slab is Mo32Si80, with its lowest 64 atoms held, in a cell of 1.65 nm² by 27.5 Å, with a dipole correction. Its k-mesh is 2×2 shifted for structures and 2×2 shifted for energies, which are extrapolated from a Gaussian smearing of 0.2 eV. Each energy had a search for lower electronic states. rev-vdW-DF2's also tested for a magnet, and the other methods have spin only where it found one. In a bond or a structure the slab's atoms are marked (s) and the layer's (l), and z is from the slab's highest atom under the layer alone. Atoms count as bonded within 1.22 times the sum of their covalent radii plus 0.1 Å, and hollows of different stacking aren't told apart. Wavenumbers are with the slab held still, so by the reduced mass the stretch of a bond to one of its atoms is too low, by up to about half where that atom is much the lighter. The layer is held still too, so the stretch of a heavy atom's bond to one of its light atoms can be several times too low. The layer's copies are spectators, and whatever the equation names is added to them. Every structure has that same count, which stay whole on the slab but are arranged anew, and its energy is taken against the layer alone, as its own search arranged it, which needn't be the lowest way. What is added can squeeze the spectators into the rest of a small cell, which can cost more than on a wide face at this coverage. Only a metal atom that is added, bare or in a complex, may bond to spectators, and not if one of its ligands is their like. Any other bond to one counts as another species, and so as another step. Whether such a layer would form, or last at a process's temperature, isn't tested here. Each reactant and product is at its lowest found, in a cell of its own with the whole layer. But MoH2Cp2* was sought by landing the free molecule, so a lower form may lie behind a barrier. A path may pass through such a form, and the values still count from the given one.", "the_layer_alone_in_rev-vdW-DF2": {"copies_by_their_bonds": {"C to 1 Si": 8}}, "search": "The learned potential PET-MAD began 32 scans, tried tops in 112 further arrangements of the spectators, and refined the lowest. DFT tried 2 of its lowest paths, and a lower one may exist. Moves between sites, of the spectators too, are taken to be faster than the step.", "known_errors": ["Against 15 barriers of small molecules on Ru, Rh, Ir and NiAl, derived from measurements (three are those of functionals that match molecular beams, one of them RPBE), the mean absolute error was 0.41 eV (46% of the mean size) in rev-vdW-DF2, 0.50 (55%) in r²SCAN+rVV10, 0.35 (39%) in optB88-vdW and 0.16 (18%) in RPBE. On average rev-vdW-DF2 put the 7 from the gas 0.56 eV (77%) too low, the 5 splittings on the surface 0.29 eV (31%) too low and the 3 recombinations 0.28 eV (22%) too high. In rev-vdW-DF2, 29 differences between them of over 0.2 eV (0.87 on average) were 58% off, and 86% had the right sign. So rev-vdW-DF2 missed our pass mark (0.2 eV and 25%, with differences under 50% off and 85% right in sign). RPBE met it. Trends between faces are barely tested. No measured case had a halogen, a precursor or a large ligand, or was on Mo or a silicide.", "In all 26 whole reactions that were checked against tabulated enthalpies (of metal halides, carbonyls and RuO₄), all four methods put the way from the gaseous precursor to the film too far uphill, by a mean 1.6 to 1.9 eV a molecule (47% to 57% of the mean size). Their spread doesn't show this error, and how it's shared among the steps is unknown.", "That check is of clean faces. Among spectators only two values were checked, water's binding among O on Ru and CO's barrier to burning among O on Rh (with 0.44 of a layer, against the measured 0.5), and the mean absolute error was 0.18 eV (20% of the mean size) in rev-vdW-DF2, 0.33 (37%) in r²SCAN+rVV10, 0.18 (21%) in optB88-vdW and 0.27 (30%) in RPBE. These are too few for a pass.", "A lower arrangement may exist. A fragment that is no step's reactant has seldom had such a start.", "Of 161 random states and tops on covered faces, a search twice as long from another seed found one lower by over 0.1 eV for 29 (18%), by 1.12 eV at most, and only a higher one for 25. It found one for 1 of the 2 that had none.", "In 14 random cases with no spin in the narrower cells, VASP's r²SCAN+rVV10 gave the saddles' heights over their two ends within 0.008 eV of this program's on average (1.0% of their mean size), and 0.04 eV at worst."], "outcome": "The top is a saddle that was converged on DFT's forces, with a negative curvature along its mode. DFT relaxations from its two sides gave the structures before and after it. Those could stop at 0.05 eV/Å, so either may be a shelf and no true minimum. It's the highest point of a path of several stages, not all of which DFT followed.", "top_above_the_reactants_eV": {"covered": {"rev-vdW-DF2": 2.76, "r²SCAN+rVV10": 2.78, "optB88-vdW": 2.66, "RPBE": 4.39, "range": "1.73 eV, 55% of their mean size (0.12 eV without RPBE)"}, "clean": {"rev-vdW-DF2": 1.19, "r²SCAN+rVV10": 1.26, "optB88-vdW": 1.18, "RPBE": 1.19}}, "top_above_the_free_molecule_eV": {"covered": {"rev-vdW-DF2": 2.32, "r²SCAN+rVV10": 2.28, "optB88-vdW": 2.04, "RPBE": 4.68, "range": "2.64 eV, 93% of their mean size (0.28 eV without RPBE)", "signs": "agree"}, "clean": {"rev-vdW-DF2": -0.15, "r²SCAN+rVV10": -0.2, "optB88-vdW": -0.23, "RPBE": 1.09}}, "rise_of_the_top_from_the_clean_face_eV": {"rev-vdW-DF2": 2.47, "r²SCAN+rVV10": 2.48, "optB88-vdW": 2.27, "RPBE": 3.59, "range": "1.32 eV, 49% of their mean size (0.21 eV without RPBE)", "signs": "agree"}, "rates": {"about": "By transition-state theory, at kT/h over the highest in free energy of the top and the two sides, with no tunnelling, diffusion or count of equivalent paths. Where two fragments meet, a constant is per site, and is to be multiplied by both coverages. The adsorbate's atoms vibrate harmonically on a rigid slab, with imaginary modes and those under 50 cm⁻¹ raised to that, which understates the entropy of what is loosely bound. They leave out the layer's own vibrations and the entropy of its arrangements. The products apart have no energy here, so no rise to them is counted.", "°C": [200, 300, 400], "forward": {"rev-vdW-DF2_zero_point_change_to_the_top_eV": -0.08, "rev-vdW-DF2_prefactor_over_the_top_at_300_°C_per_s": "2.6e+12", "log10_rate_constant_per_s": {"rev-vdW-DF2": [-16.3, -11.2, -7.6], "r²SCAN+rVV10": [-16.5, -11.4, -7.8], "optB88-vdW": [-15.2, -10.3, -6.9], "RPBE": [-33.6, -25.5, -19.8], "range": [18.4, 15.2, 12.9], "range_without_RPBE": [1.3, 1.1, 0.9]}}, "from_the_gas": {"about": "Of an ideal gas that is trapped at every collision, and then either leaves or takes this step, on 15 sites a nm². It assumes a free way to where the path begins, which may be a ready hole in the layer, so the real chance may be orders of magnitude lower.", "collisions_per_site_and_s_at_10_Pa": [5300.0, 4900.0, 4500.0], "log10_chance_per_collision_if_the_way_in_is_free": {"rev-vdW-DF2": [-29.4, -25.0, -21.8], "r²SCAN+rVV10": [-29.0, -24.6, -21.5], "optB88-vdW": [-26.5, -22.6, -19.8], "RPBE": [-54.6, -45.7, -39.5], "range": [28.1, 23.1, 19.7], "range_without_RPBE": [2.9, 2.4, 2.0]}}}, "in_rev-vdW-DF2": {"apart": {"MoH2Cp2*": "it lies clear of the slab"}, "along_the_path": {"before": {"eV_against_the_top_on_the_structures_mesh": -0.94, "parting_Mo1–C14_Å": 2.32, "bonded": "Mo to 2 Si; H to 1 Si"}, "top": {"eV_against_the_top_on_the_structures_mesh": 0.0, "parting_Mo1–C14_Å": 3.32, "bonded": "Mo to 2 Si; H to 1 Si"}, "after": {"eV_against_the_top_on_the_structures_mesh": -1.61, "parting_Mo1–C14_Å": 5.67, "bonded": "Mo to 1 Mo and 5 Si; H to 1 Si; H to 1 Mo"}}, "at_the_top": {"bonds_to_the_slab_Å": {"Mo1–Si(s)": [2.41, 2.54], "H23–Si(s)": [1.74]}, "own_bonds_Å": {"Mo1–C2": 2.37, "Mo1–C4": 2.3, "C2–C4": 1.42, "Mo1–C6": 2.28, "C4–C6": 1.43, "Mo1–C8": 2.34, "C6–C8": 1.43, "Mo1–C10": 2.38, "C2–C10": 1.42, "C8–C10": 1.42, "C12–C14": 1.42, "C14–C16": 1.44, "C16–C18": 1.39, "C12–C20": 1.39, "C18–C20": 1.45, "Mo1–H22": 1.73, "Mo1–H23": 1.74}, "bader_charge_e": -0.26, "bader_charges_e": {"Mo1": 0.95, "C2": -0.12, "C4": -0.14, "C6": -0.14, "C8": -0.11, "C10": -0.1, "C12": -0.07, "C14": -0.09, "C16": -0.09, "C18": -0.08, "C20": -0.07}, "work_function_eV": {"the_layer_alone": 4.2, "with_it": 4.34}, "wavenumbers_cm-1": "70i 60 68 74 81 100 108 119 149 158 165 198 314 335 364 432 557 576 582 586 603 662 682 690 740 770 796 815 818 823 827 834 848 853 893 931 970 995 1003 1006 1031 1045 1047 1055 1117 1121 1121 1239 1249 1263 1348 1358 1360 1391 1408 1416 1469 1659 1749 3103 3108 3122 3123 3132 3152 3166 3168 3188 3235", "to_the_nearest_spectators_Å": ["H3–H(l) 1.90", "H5–H(l) 1.98", "H5–H(l) 2.22"], "structure_Å": "Mo1 0.00 0.00 1.34; C2 1.68 -0.28 3.00; H3 2.42 -1.07 2.98; C4 1.80 0.99 2.37; H5 2.65 1.32 1.79; C6 0.62 1.74 2.69; H7 0.39 2.74 2.35; C8 -0.23 0.92 3.48; H9 -1.20 1.20 3.87; C10 0.42 -0.34 3.66; H11 0.01 -1.18 4.21; C12 -2.89 -0.75 4.09; H13 -2.57 -1.73 4.43; C14 -3.00 -0.34 2.73; H15 -2.88 -0.96 1.85; C16 -3.48 1.02 2.71; H17 -3.71 1.59 1.81; C18 -3.65 1.43 4.03; H19 -4.01 2.39 4.37; C20 -3.28 0.32 4.89; H21 -3.33 0.33 5.97; H22 -0.37 -1.67 1.58; H23 -1.40 1.02 1.43; Si(s) 1.69 -0.15 -0.55; Si(s) -1.36 1.11 -0.30; H(l) 3.62 -2.34 2.25; H(l) 3.61 3.01 2.15; H(l) 4.77 0.94 2.34"}}, "notes": ["MoH2Cp2* is bound differently on the clean face (Mo to 1 Si; H to 1 Si), so the two faces' values are of unlike states.", "On the clean face, the reactants are still whole on both sides of the saddle, so it only changes how they're bound. ", "In RPBE the reactant lies above the free molecule at this structure, so barriers and rates from that state mean little there."], "doubts": ["Some of these results are doubtful; see the notes after them."], "notes_on_the_results": {"doubts": ["In rev-vdW-DF2 1 of 4 starts of MoH2Cp2* on the clean face didn't stay as they were. The lowest of those became MoHCp2* + H*, 0.60 eV below the given state, which may be short-lived.", "The top, with the layer, moves an atom of the slab by about 0.99 Å, so it doesn't simply lie on the face as that was cut."]}, "run_times": ["a search for a fragment's layers with the learned potential PET-MAD (208 atoms): 7,774 s on 16 vCPUs (AMD EPYC).", "anneals by molecular dynamics, and relaxations with a learned potential, and not DFT (144 atoms): 62 s on one shared H100.", "relaxations with a learned potential, and not DFT (144 atoms): 2 s on one shared H100.", "rev-vdW-DF2 relaxation of a slab in our DFT code, 3 runs (144 atoms): 224 to 299 s each on 16 vCPUs (Intel Xeon).", "rev-vdW-DF2 single point on a slab in our DFT code, with a search for lower electronic states, 4 runs (144 to 167 atoms): 41 to 392 s each on 16 vCPUs (AMD EPYC, Intel Xeon).", "a search for a fragment's poses with the learned potential PET-MAD (135 atoms): 1,533 s on 16 vCPUs (AMD EPYC).", "a search for a step's saddles with the learned potential PET-MAD, 2 runs (135 to 167 atoms): 4,833 to 5,154 s each on 16 vCPUs (AMD EPYC, Intel Xeon).", "a search for a fragment's poses among spectators with the learned potential PET-MAD (167 atoms): 1,709 s on 16 vCPUs (AMD EPYC).", "rev-vdW-DF2 search for a saddle and its ends in our DFT code, with the learned potential PET-MAD choosing the steps, 2 runs (167 atoms): 4,977 to 8,025 s each on 16 vCPUs (Intel Xeon).", "r²SCAN+rVV10 single point on a slab in our DFT code, with a search for lower electronic states, 2 runs (144 to 167 atoms): 103 to 201 s each on 16 vCPUs (AMD EPYC, Intel Xeon).", "optB88-vdW single point on a slab in our DFT code, with a search for lower electronic states, 2 runs (144 to 167 atoms): 69 to 125 s each on 16 vCPUs (AMD EPYC, Intel Xeon).", "RPBE single point on a slab in our DFT code, with a search for lower electronic states, 2 runs (144 to 167 atoms): 26 to 58 s each on 16 vCPUs (AMD EPYC, Intel Xeon).", "rev-vdW-DF2 relaxation of a held top in our DFT code, with the learned potential PET-MAD choosing the steps (167 atoms): 313 s on 16 vCPUs (Intel Xeon).", "rev-vdW-DF2 force constants of an adsorbate by finite differences in our DFT code, 4 runs (167 atoms): 878 to 1,649 s each on 16 vCPUs (AMD EPYC, Intel Xeon)."]}